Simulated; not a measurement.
{"formula": "Zr3Fe", "space_group": "Immm", "property": "electric field gradients and quadrupole couplings", "method": {"name": "r²SCAN", "program": "dft", "known_error": "In our tests on 74 crystals, none a known magnet or with a U, 83 quadrupole couplings lay typically 10% from the measured ones, but small ones can be far off, and in four salts with nearly degenerate d orbitals Fe's Mössbauer splittings were mostly 1.6 to 3 times too large."}, "notes": ["The gradients are for atoms at rest. Vzz is the tensor's principal value of largest size. A coupling is the size of eQVzz/h, for the isotope's tabulated quadrupole moment Q (Stone, IAEA, INDC(NDS)-0833, 2021). A site's number counts its element's sites in the structure's order.", "The gradients are those of the magnetic state, whose order, uneven filling of the orbitals or slight distortion can give a site a gradient or an asymmetry that the structure's symmetry forbids. Where it makes a site's atoms differ, the largest is given. An NQR line leaves out the hyperfine field of that order, which would split it.", "The remaining notes are on the crystal's structure and ground state.", "r²SCAN puts the magnetic metals Cr, Fe and Co too low in energy beside many of their compounds, so one that has been made can seem unstable, most of all where that element is among its competing phases.", "r²SCAN can give a metal moments that are too large, or that the real one lacks, and can choose the wrong order."], "caution": "Some of these results are doubtful; see the notes after them.", "structure": {"cell": {"a": 3.334, "b": 4.864, "c": 9.847}, "sites": [["Zr", "2a", 0, 0, 0], ["Zr", "4j", 0.5, 0, 0.2905], ["Fe", "2c", 0.5, 0.5, 0]], "relaxed_in": "r²SCAN", "starting_structure": "a guess, made by putting other elements into a known structure and scaling its cell"}, "values": {"sites": {"Zr1": {"Vzz_1e21_V_per_m2": -3.56, "asymmetry": 0.77, "Vzz_axis": "along b", "isotope": "91Zr", "quadrupole_coupling_size_MHz": 15.1, "highest_NQR_line_MHz": 4.16}, "Zr2": {"Vzz_1e21_V_per_m2": 9.08, "asymmetry": 0.1, "Vzz_axis": "along b", "isotope": "91Zr", "quadrupole_coupling_size_MHz": 38.7, "highest_NQR_line_MHz": 11.6}, "Fe": {"Vzz_1e21_V_per_m2": 1.2, "asymmetry": 0.04}}}, "ground_state": {"method": "r²SCAN", "program": "dft", "energy_above_hull_meV_per_atom": 114, "magnetic_order": "antiferromagnetic"}, "notes_on_the_results": {"notes": ["At Fe, a coarser mesh of k-points may change the gradient by up to a quarter, or by 0.04 × 10²¹ V/m² where it is small.", "The remaining notes are on the crystal's structure and ground state.", "Another structure of this formula, a measured one (COD 1527778) in space group Cmcm, lies 34 meV per atom below the crystal."]}, "run_times": {"this_property": ["r²SCAN single point with electric field gradients, 2 runs (8 atoms, spin-polarised): 80 s (1,200 k-points) and 2.3 min (2,448 k-points) on 16 vCPUs (Intel Xeon)."]}}